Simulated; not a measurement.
{"formula": "Ca2Pd4AlSi3", "space_group": "P-4m2", "property": "relaxed structure and formation energy", "method": {"name": "r²SCAN", "program": "dft", "known_error": "On alloys and other crystals with few anions or none in our tests, it missed measured formation enthalpies by 0.05 eV per atom and volumes by 1.5% on average. Its competing phases and elements may have used any of our builds. Put on one zero, their energies agreed within 0.13 meV per atom in nine of ten, but about one magnetic run in fifty ended in another state."}, "notes": ["A learned potential took the relaxation's first steps, and DFT finished it. No distortion of lower symmetry was looked for, except any that an order of spins or orbitals brings, so the crystal may be unstable against one.", "The hull is built from a list of measured and predicted phases of these elements, in the same method. Most of those were relaxed by a learned potential and then loosely by DFT, which in a few left the potential's cell as it was.", "In our tests the cohesive energies of 22 transition metals missed by 0.4 eV per atom on average, and a compound carries its elements' errors in proportion.", "The states at the Fermi level are averaged over about 0.1 eV.", "A label such as Pd1 counts that element's sites, in the structure's order.", "The formation energy is relative to fcc Ca, fcc Pd (ferromagnetic in r²SCAN, unlike the real metal; the moments lower that metal by about 10 meV per Pd atom), fcc Al and diamond Si.", "Our list of phases has no other structure of this formula, so none was compared."], "structure": {"cell": {"a": 4.169, "c": 10.179}, "sites": [["Ca", "2g", 0, 0.5, 0.248], ["Pd", "1a", 0, 0, 0], ["Pd", "1b", 0.5, 0.5, 0], ["Pd", "2g", 0, 0.5, 0.6363], ["Al", "1c", 0.5, 0.5, 0.5], ["Si", "1d", 0, 0, 0.5], ["Si", "2g", 0, 0.5, 0.8735]], "relaxed_in": "r²SCAN", "before_relaxation": {"source": "a calculated one from the Alexandria database", "space_group": "P-4m2", "cell": {"a": 4.149, "c": 10.435}, "sites": [["Ca", "2g", 0, 0.5, 0.2479], ["Pd", "1a", 0, 0, 0], ["Pd", "1b", 0.5, 0.5, 0], ["Pd", "2g", 0, 0.5, 0.6375], ["Al", "1c", 0.5, 0.5, 0.5], ["Si", "1d", 0, 0, 0.5], ["Si", "2g", 0, 0.5, 0.8705]]}}, "values": {"formation_energy_eV_per_atom": -0.802, "energy_above_hull_meV_per_atom": 44, "cohesive_energy_eV_per_atom": 4.62, "band_gap_eV": 0.0, "states_at_fermi_level_per_eV_per_atom": 0.48, "unenhanced_sommerfeld_coefficient_mJ_per_K2_per_mol_of_atoms": 1.14, "density_g_per_cm3": 5.79, "volume_Å3_per_atom": 17.69, "magnetic_order": "none", "dimensions_of_bonding": 3, "is_polar": false, "nearest_neighbours_Å": {"Pd–Si": 2.42, "Pd–Al": 2.5, "Ca–Pd": 3.17}, "neighbours": {"Ca": "8 Pd (4 at 3.17 and 4 at 3.27 Å), 6 Si (4 at 3.20 and 2 at 3.31 Å) and 2 Al at 3.31 Å [1 more Si at 3.81 Å]", "Pd1 and Pd2": "4 Si at 2.45 Å, 4 Pd at 2.95 Å and 4 Ca at 3.27 Å", "Pd3": "3 Si (1 at 2.42 and 2 at 2.50 Å), 2 Al at 2.50 Å and 4 Ca at 3.17 Å", "Al": "4 Pd at 2.50 Å, 4 Si at 2.95 Å and 4 Ca at 3.31 Å [distorted cuboctahedron]", "Si1": "4 Pd at 2.50 Å, 4 Al at 2.95 Å and 4 Ca at 3.31 Å [distorted cuboctahedron]", "Si2": "5 Pd (1 at 2.42 and 4 at 2.45 Å) and 4 Ca at 3.20 Å [1 more Ca at 3.81 Å]"}, "shortest_distances_of_other_pairs_Å": {"Si–Si": 3.91}, "lowest_mixture_of_other_formulas": [{"formula": "Ca5Pd6Si6", "space_group": "Im-3m", "share_of_atoms": 0.425, "formation_energy_eV_per_atom": -0.836, "structure_is_by_analogy": true}, {"formula": "CaPd2Si2", "space_group": "I4/mmm", "share_of_atoms": 0.375, "formation_energy_eV_per_atom": -0.815, "structure_is_from": "the Materials Project"}, {"formula": "PdAl", "space_group": "P2_13", "share_of_atoms": 0.2, "formation_energy_eV_per_atom": -0.926, "structure_is_from": "the Materials Project"}], "energy_above_that_mixture_meV_per_atom": 44}, "notes_on_the_results": {"notes": ["No lower state came from starting with parallel or opposed spins."]}, "run_times": {"relaxation_and_ground_state": ["The learned potential PET-MAD, first guess at the structure, which DFT may not use (10 atoms): 14 s on 4 vCPUs (AMD EPYC).", "r²SCAN single point, 11 runs (10 atoms): from 9 s (196 k-points, light settings) to 31 s (196 k-points, spin-polarised, light settings) on 4 vCPUs, summing to 3.6 min.", "r²SCAN single point, 2 runs (20 atoms, spin-polarised, light settings): 13 s (98 k-points) and 22 s (128 k-points) on 16 vCPUs (AMD EPYC).", "r²SCAN relaxation (10 atoms, 256 k-points, 5 steps): 10 s on 16 vCPUs (AMD EPYC).", "r²SCAN single point with band energies (10 atoms, 256 k-points, bands at 126 k-points): 14 s on 16 vCPUs (AMD EPYC).", "Together these used 31 vCPU-minutes."]}}